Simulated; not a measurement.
{"formula": "AgNbO3", "space_group": "Pbcm", "property": "relaxed structure and ground state", "method": {"name": "SCAN", "program": "VASP 6.6.1", "in_general": "The crystal is relaxed with density functional theory in VASP, a plane-wave PAW code, using SCAN, a meta-GGA functional, with spin. DFT starts from a learned potential's guess (PET-MAD or PET-OMat) where that lies near the starting structure, and from the starting structure too where the guess goes far. A few collinear magnetic orders are tried wherever a moment survives, and the relaxation keeps the starting symmetry unless such an order lowers it. All this is at 0 K, for perfectly ordered crystals, without zero-point energy, spin–orbit coupling, a Hubbard U or long-range dispersion forces. VASP gives the energies, forces and stresses, and our own optimiser moves the atoms and the cell, with the stress corrected for the finite cutoff."}, "values": {"volume_Å3_per_atom": 12.18, "density_g_per_cm3": 6.78, "formation_energy_eV_per_atom": -2.085, "band_gap_eV": 2.08, "least_direct_gap_eV": 2.12, "magnetic_order": "none"}, "structure": {"cell": {"a": 5.564, "b": 5.635, "c": 15.534}, "sites": [["Ag", "4c", 0.2421, 0.25, 0], ["Ag", "4d", 0.2374, 0.219, 0.25], ["Nb", "8e", 0.2567, 0.717, 0.125], ["O", "4c", 0.8116, 0.25, 0], ["O", "4d", 0.3083, 0.7731, 0.25], ["O", "8e", 0.0417, 0.0343, 0.6406], ["O", "8e", 0.4609, 0.041, 0.1094]], "relaxed_in": "SCAN", "starting_structure": "a measured one from the Crystallography Open Database", "before_relaxation": {"space_group": "Pbcm", "cell": {"a": 5.546, "b": 5.603, "c": 15.636}, "sites": [["Ag", "4c", 0.2445, 0.25, 0], ["Ag", "4d", 0.2423, 0.2274, 0.25], ["Nb", "8e", 0.2548, 0.7234, 0.125], ["O", "4c", 0.8043, 0.25, 0], ["O", "4d", 0.3022, 0.7664, 0.25], ["O", "8e", 0.0334, 0.0273, 0.6387], ["O", "8e", 0.4662, 0.0364, 0.1113]]}}, "measured": ["Measured at 292 K: a = 5.546 Å, b = 5.603 Å and c = 15.636 Å (Fábry et al., Acta Crystallographica C, 2000; COD 1100916). The relaxed volume is 0.2% larger. In the measured cell, the relaxed fractional coordinates put every atom within 0.07 Å of its measured place."], "notes_on_the_results": {"notes": ["Relaxed AgNbO₃: space group Pbcm, 40 atoms in the primitive cell, 12.18 Å³ per atom, 6.78 g/cm³", "Neighbours: Ag1 has 9 O (3 at 2.40 and 6 at 2.74 to 2.88 Å) [3 more O at 3.14 to 3.17 Å]. Ag2 has 8 O at 2.45 to 2.71 Å [1 more O at 3.05 Å]. Nb has 6 O at 1.87 to 2.19 Å [NbO₆ octahedron, uneven bonds, angles 83 to 99°]. O1 has 2 Nb at 1.99 Å (158° apart) and 3 Ag (1 at 2.40 and 2 at 2.83 Å). O2 has 2 Nb at 1.99 Å (155° apart) and 2 Ag at 2.54 and 2.55 Å. O3 has 2 Nb at 1.87 and 2.19 Å (163° apart) and 3 Ag (1 at 2.45, 1 at 2.71 and 1 at 2.74 Å). O4 has 2 Nb at 1.87 and 2.16 Å (151° apart) and 3 Ag (1 at 2.40, 1 at 2.71 and 1 at 2.88 Å). The shortest Ag–Nb distance is 3.27 Å, Ag–Ag 3.86 Å and Nb–Nb 3.88 Å.", "Formation energy: −2.085 eV per atom, from fcc Ag (space group Fm-3m), bcc Nb (space group Im-3m) and O₂ molecules.", "Magnetism: no moments survive from a start with parallel spins.", "Band gap (SCAN): 2.08 eV, indirect, from a point near k = (0.45, 0.15, 0) to a point near k = (0.5, 0.48, 0). The least direct gap is 2.12 eV, at a point near k = (0.5, 0.47, 0). Here k is in the reciprocal axes of the conventional cell."]}, "run_times": {"this_calculation": ["The learned potential PET-MAD, first guess at the structure, which DFT may not use (40 atoms): 9 s on 4 vCPUs (AMD EPYC).", "VASP, SCAN single point (40 atoms, 12 k-points, spin-polarised, light settings): 2.7 h on 4 vCPUs (Intel Xeon).", "VASP, SCAN single point (40 atoms, 50 k-points): 16 min on 16 vCPUs (AMD EPYC).", "The learned potential PET-OMat, finite-difference Hessian to precondition DFT's relaxation (40 atoms): 12 s on 4 vCPUs (AMD EPYC).", "VASP, SCAN relaxation (40 atoms, 12 k-points, 8 steps): 51 min on 16 vCPUs (AMD EPYC).", "VASP, SCAN single point with band energies (40 atoms, 18 k-points, bands at 123 k-points): 97 min on 16 vCPUs (AMD EPYC).", "Together these used 55 vCPU-hours."]}}